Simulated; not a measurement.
{"formula": "YMgSn2", "space_group": "I-42m", "property": "Mössbauer parameters", "of": {"nucleus": "119Sn"}, "method": {"name": "r²SCAN", "program": "dft", "known_error": "In our tests its isomer shifts missed 27 measured ones by 0.12 mm/s on average, and its splittings were typically a quarter off, and too large for tin(II)."}, "notes": ["The parameters are for atoms at rest. Velocities are for the γ ray of 23.87 keV. The splitting has the sign of eQVzz, for the excited level's tabulated quadrupole moment Q of −132 mb (Stone, IAEA, INDC(NDS)-0833, 2021). A site's number counts its element's sites in the structure's order.", "The isomer shift is against CaSnO₃ or SnO₂, from the density at the nucleus by a straight line that is fitted to the measured shifts of 27 sites. How well it ranks similar crystals hasn't been tested.", "Spin–orbit coupling is left out, which can move the gradients at and beside Sn. In our tests it moved some heavy elements' by next to nothing, and Bi's in Bi₂Se₃ by over half.", "Where the asymmetry is near 1, the signs and Vzz's axis say little."], "caution": "The crystal's structure or ground state is in some doubt; see the notes after the results.", "structure": {"cell": {"a": 8.18, "c": 11.952}, "sites": [["Y", "4d", 0, 0.5, 0.25], ["Y", "4e", 0, 0, 0.1565], ["Mg", "8i", 0.1653, 0.1653, 0.3931], ["Sn", "8f", 0.3198, 0, 0], ["Sn", "8i", 0.1942, 0.1942, 0.661]], "relaxed_in": "r²SCAN", "starting_structure": "a calculated one from the Open Quantum Materials Database"}, "values": {"sites": {"Sn1": {"isomer_shift_mm_per_s": 2.21, "quadrupole_splitting_mm_per_s": 2.22, "Vzz_1e21_V_per_m2": 23.3, "asymmetry": 0.97}, "Sn2": {"isomer_shift_mm_per_s": 1.88, "quadrupole_splitting_mm_per_s": 0.71, "Vzz_1e21_V_per_m2": -8.43, "asymmetry": 0.29, "Vzz_axis": "at right angles to c"}}, "mean_isomer_shift_mm_per_s": 2.05}, "ground_state": {"method": "r²SCAN", "program": "dft", "energy_above_hull_meV_per_atom": 0, "magnetic_order": "none"}, "notes_on_the_results": {"notes": ["At Sn1 the asymmetry is so near 1 that the quadrupole splitting and Vzz have no sign.", "By Löwdin's projections, Sn1's valence shell holds 1.51 s and 2.96 p electrons, of which the p orbital along the axis of Vzz holds 0.79 electrons, and the two across it 1.09 each on average; Sn2's valence shell holds 1.47 s and 3.48 p electrons, of which the p orbital along the axis of Vzz holds 1.17 electrons, and the two across it 1.16 each on average. These counts move charge from anions to cations, so they compare only between sites with like neighbours, and to about 0.03 electron. In our tests such counts followed large changes of a gradient, but not always those of about 10%. In a few test crystals an s electron was worth about +3.6 mm/s of shift, and a p electron −0.4.", "The remaining notes are on the crystal's structure and ground state.", "Learned potentials relaxed some other structures of this formula and put them higher, and DFT didn't calculate them, so one may still be lower."]}, "run_times": {"this_property": ["r²SCAN single point with electric field gradients (16 atoms, 8×8×8 k-mesh): 33 s on 16 vCPUs (AMD EPYC).", "r²SCAN single point with electric field gradients (16 atoms, 6×6×6 k-mesh): 56 s on 4 vCPUs (AMD EPYC).", "r²SCAN single point (16 atoms, 6×6×6 k-mesh): 43 s on 4 vCPUs (AMD EPYC).", "Together these used 15 vCPU-minutes."]}}